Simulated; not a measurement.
{"formula": "Sr2DyRuO6", "space_group": "P2_1/c", "property": "altermagnetism and spin splitting", "method": {"name": "r²SCAN", "program": "our DFT code", "known_error": "Its classing of a given order agreed with a second analysis for all 137 antiferromagnets in our tests, and r²SCAN overstated the largest splitting by 40% in the one metal that we set against photoemission (Yang et al., arXiv:2405.12575)."}, "notes": ["A mean splitting is over a k-mesh with points where symmetry allows no splitting, which in our tests made it typically 5% too low, and can hide most of a small one.", "The class leaves out the moments of the 4f electrons that are held in the core, and so holds only while those have no order of their own.", "The remaining notes are on the crystal's structure and ground state.", "Dy is calculated as trivalent, with its 4f electrons held in the core, so their moment and levels are left out. Its PAW file is pslibrary's, regenerated with an added f projector that was set by agreement with VASP.", "r²SCAN can choose the wrong magnetic order, or give one to a crystal that really has none."], "caution": "Some of these results are doubtful; see the notes after them.", "values": {"is_altermagnet_without_4f_moments": true, "largest_spin_moment_within_a_sphere_without_4f_moments_μB": 1.6, "wave_type": "d", "mean_splitting_in_the_top_1_eV_of_filled_states_eV": 0.014, "mean_splitting_in_the_bottom_1_eV_of_empty_states_eV": 0.008, "largest_splitting_in_those_filled_states_eV": 0.115, "is_clearly_below_other_sorts_of_order": false, "best_other_order_less_best_altermagnet_meV_per_magnetic_atom": -0.6}, "structure": {"cell": {"a": 5.767, "b": 5.808, "c": 9.972, "beta": 124.99}, "sites": [["Sr", "4e", 0.2583, 0.0336, 0.7508], ["Dy", "2a", 0, 0, 0], ["Ru", "2d", 0.5, 0, 0.5], ["O", "4e", 0.1945, 0.0174, 0.2667], ["O", "4e", 0.2693, 0.6998, 0.0375], ["O", "4e", 0.3423, 0.2301, 0.0392]], "relaxed_in": "r²SCAN", "starting_structure": "a calculated one from the Materials Project"}, "ground_state": {"method": "r²SCAN", "program": "our DFT code", "energy_above_hull_meV_per_atom": 0, "magnetic_order_without_4f_moments": "antiferromagnetic"}, "notes_on_the_results": {"notes": ["These values belong to the calculated collinear order, which may well not be the real one, and another order would have others. With no atom moved, an order that alternates from cell to cell lies 0.6 meV per Ru lower than the order that the search found.", "In the calculated order, spins are opposed in 2/3 of the Ru–Ru pairs at 5.77 Å and in 2/3 at 5.80 Å. The real crystal's pattern can be another.", "It is an altermagnet, of d-wave type. No translation or inversion takes one spin's atoms to the other's, but a twofold screw rotation does. So the two spins' bands are split, with a sign that changes across two surfaces through Γ. Of the orders that were searched, the best that isn't an altermagnet lies within 0.5 meV per Ru of it, which is too close to rank. That compares the best order of each sort on the structure and k-points of the search's rougher runs, and so leaves out what each gains by relaxing. The two oppose about the same shares of the near pairs of spins, so a list of orders by those shares may show them as one. An order that alternates from cell to cell is no altermagnet. For each of the 7 distinct ways to double the cell, the one that is most like this order was also run, with no atom moved from this order's own relaxed structure. The lowest of those, which alternates across the (110) planes, lies 0.6 meV per Ru lower. The energy that is given for the best other order counts the lowest of the doubled cells too.", "The splittings leave out spin–orbit coupling, and are between each band and the same band of the other spin at its k-point. The largest splitting found in the top 1 eV of the filled states is 0.12 eV, between −1.00 and −0.88 eV from the valence top, at a point near k = (0.3, 0.3, 0.08). Bands are paired in order of energy, which understates a splitting where they cross. Here k is in the reciprocal axes of the conventional cell.", "The remaining notes are on the crystal's structure and ground state.", "Without a U, the gap in r²SCAN of a compound with moments on an open d shell can be several times too narrow.", "The ground state leaves out spin–orbit coupling, which is strong on Ru, and can change or remove the moments, and with them the order and any gap."]}, "run_times": {"this_property": ["Our DFT code, r²SCAN single point, 8 runs (spin-polarised): from 17 s (20 atoms, 64 k-points) to 43 s (40 atoms, 32 k-points) on 16 vCPUs (AMD EPYC), summing to 4.3 min."]}}